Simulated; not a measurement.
{"formula": "NaAsS2", "space_group": "P2_1/c", "property": "Seebeck coefficient against doping and temperature", "of": {"carriers": "holes"}, "method": {"name": "Boltzmann equation at a constant relaxation time, on HSE06's bands with spin–orbit coupling, as our own script fitted them to its levels and r²SCAN's", "program": "The DFT code and BoltzTraP2 26.3.1", "known_error": "In our only tests with gaps over 1 eV in r²SCAN, on three oxides and TiCoSb, whose gaps reach 2.2 eV, it fell short of all 14 measured coefficients, typically by a third. Our checks add no k-points between the lines that a note describes, so a value can occasionally be off by several times what they show, above all where many bands cross near an edge, as in a supercell."}, "notes": ["Each mass is that of one parabolic band with as many holes and the same conductivity or Seebeck coefficient.", "The values without an axis are for grains of all orientations side by side. In so low a symmetry the axes are the conductivity's principal ones, which are found anew at each doping and temperature.", "While one sign of carrier conducts, the coefficient depends on how the relaxation time changes with energy, and not on its length. The second set of values has scattering in proportion to the density of states, which in doped crystals missed measurements by more, nearly always falling short, and sometimes had the wrong sign.", "Doping only moves the Fermi level in the static crystal's bands, which is crude at 10²¹ per cm³. Phonon drag and polarons are left out, and whether the crystal can be so doped or so heated isn't calculated.", "The remaining notes are on the crystal's structure and ground state.", "The gap in r²SCAN is typically 20 to 30% too narrow, by our tests."], "caution": "Some of these results are doubtful; see the notes after them.", "structure": {"cell": {"a": 5.855, "b": 11.526, "c": 5.608, "beta": 90.65}, "sites": [["Na", "4e", -0.0013, 0.1248, 0.2631], ["As", "4e", 0.4423, 0.1444, 0.7499], ["S", "4e", 0.0725, 0.1258, 0.7644], ["S", "4e", 0.4942, 0.6606, 0.1605]], "relaxed_in": "r²SCAN", "starting_structure": "a measured one from the Crystallography Open Database"}, "values": {"net_doping_per_cm3": [1e+18, 1e+19, 1e+20, 1e+21], "seebeck_coefficient_microvolt_per_K": {"300 K": [548, 352, 178, 86], "600 K": [684, 487, 296, 139], "900 K": [752, 554, 358, 176]}, "seebeck_coefficient_with_scattering_by_density_of_states_microvolt_per_K": {"300 K": [478, 282, 100, 2], "600 K": [580, 382, 190, 37], "900 K": [652, 454, 259, 84]}, "seebeck_coefficient_by_axis_microvolt_per_K": {"best conducting": {"300 K": [550, 354, 180, 88], "600 K": [687, 489, 298, 138], "900 K": [752, 553, 357, 173]}, "second": {"300 K": [534, 338, 163, 94], "600 K": [701, 504, 313, 150], "900 K": [766, 568, 372, 186]}, "third": {"300 K": [562, 366, 192, 69], "600 K": [664, 466, 275, 124], "900 K": [738, 540, 344, 168]}}, "conductivity_over_relaxation_time_1e18_per_ohm_m_s": {"300 K": [0.019, 0.19, 1.8, 13], "600 K": [0.014, 0.14, 1.4, 11], "900 K": [0.01, 0.1, 0.99, 8.3]}, "conductivity_over_relaxation_time_by_axis_1e18_per_ohm_m_s": {"best conducting": {"300 K": [0.026, 0.26, 2.5, 19], "600 K": [0.019, 0.19, 1.9, 15], "900 K": [0.014, 0.14, 1.4, 11]}, "second": {"300 K": [0.018, 0.18, 1.6, 12], "600 K": [0.012, 0.12, 1.1, 9.7], "900 K": [0.009, 0.089, 0.88, 7.8]}, "third": {"300 K": [0.014, 0.14, 1.4, 9.2], "600 K": [0.012, 0.11, 1.1, 7.4], "900 K": [0.0075, 0.075, 0.73, 5.7]}}, "undoped_seebeck_coefficient_microvolt_per_K": {"900 K": -821}, "undoped_seebeck_coefficient_with_scattering_by_density_of_states_microvolt_per_K": {"900 K": -1098}, "undoped_seebeck_coefficient_by_axis_microvolt_per_K": {"best conducting": {"900 K": -967}, "second": {"900 K": -715}, "third": {"900 K": null}}, "undoped_conductivity_over_relaxation_time_1e18_per_ohm_m_s": {"900 K": 3.1e-05}, "undoped_conductivity_over_relaxation_time_by_axis_1e18_per_ohm_m_s": {"best conducting": {"900 K": 6.4e-05}, "second": {"900 K": 2.2e-05}, "third": {"900 K": 8.2e-06}}, "undoped_carriers_of_each_sign_per_cm3": {"900 K": 520000000000000.0}, "fermi_level_below_the_valence_band_top_eV": {"300 K": [-0.1, -0.04, 0.04, 0.16], "600 K": [-0.27, -0.15, -0.03, 0.12], "900 K": [-0.48, -0.31, -0.12, 0.07]}, "conductivity_mass_in_electron_masses": {"300 K": [1.5, 1.5, 1.5, 2.1], "600 K": [2.0, 2.0, 2.1, 2.6], "900 K": [2.8, 2.8, 2.9, 3.4]}, "seebeck_mass_in_electron_masses": {"300 K": [1.5, 1.5, 1.7, 3.0], "600 K": [2.2, 2.2, 2.3, 2.7], "900 K": [2.5, 2.5, 2.5, 2.6]}, "highest_power_factor_over_relaxation_time_1e10_W_per_m_K2_s": {"300 K": 9.6, "600 K": 21, "900 K": 26}, "doping_at_that_power_factor_per_cm3": {"300 K": 1e+21, "600 K": 8e+20, "900 K": 1e+21}, "seebeck_coefficient_at_that_power_factor_microvolt_per_K": {"300 K": 86, "600 K": 150, "900 K": 176}, "with_a_coefficient_of_at_least_100_microvolt_per_K": {"highest_power_factor_over_relaxation_time_1e10_W_per_m_K2_s": {"300 K": 8.9}, "doping_at_that_power_factor_per_cm3": {"300 K": 6e+20}, "seebeck_coefficient_at_that_power_factor_microvolt_per_K": {"300 K": 100}}, "gap_of_these_bands_eV": 2.01}, "ground_state": {"method": "r²SCAN", "program": "dft", "energy_above_hull_meV_per_atom": 0, "magnetic_order": "none"}, "notes_on_the_results": {"notes": ["The bands are r²SCAN's, corrected by a fit to HSE06's own levels at 36 k-points. Near the edges the fit misses a point that is left out of it by about 4 meV, on average.", "The bands have a gap of 2.01 eV, against a gap of 1.55 eV in r²SCAN with spin–orbit coupling.", "Within 0.3 eV of their top, the valence bands have maxima at the zone-boundary point k = (0.5, 0, 0) (one valley), at a point near k = (0.27, 0, −0.25) (2 valleys, 0.10 eV lower), at a point near k = (0.33, 0, −0.15) (2 valleys, 0.16 eV lower) and at a point near k = (0.35, 0.5, −0.32) (2 valleys, 0.24 eV lower). Here k is in the reciprocal axes of the conventional cell. Valleys with a barrier of under 15 meV between them count as one. Where two bands cross, the interpolation can make the crossing look like a valley.", "The sums count the calculated bands' states within 1.2 eV of the band edges, with BoltzTraP2's limit on the Fermi function's argument (fd._FD_XMAX) set to 60. For the second set, our script finds the mean squared velocity at each energy in bins of 0.005 meV, on up to eight randomly shifted k-meshes.", "BoltzTraP2 interpolated the bands from 1,719 k-points that symmetry leaves distinct, and misses further points near the edges by about 1 meV. The crystal's lattice planes lie up to 11.5 Å apart, so each k-point near a band edge was put on a line of 16 across the zone, at right angles to those planes. As a check, the sums were repeated with lines of half as many, and with a Fourier series that is smoother from one line to the next, each time with other random shifts. That changes the given tables of Seebeck coefficients and conductivities by 2% or less, with a coefficient's size taken as at least 86 μV/K and at most 500. Any that it changes by over 5%, or doesn't give, is null, as is an axis's coefficient wherever its conductivity is. So is any mass or power factor that rests on one, or itself changes by over 10%, or whose best doping isn't settled.", "The undoped values hang on the gap, and the coefficient above all on the assumption that electrons and holes have the same relaxation time. At 900 K they hold only for a perfect crystal, since a real one's defects can outnumber so few carriers. At 300 and 600 K so few carriers cross the gap that they aren't given.", "The highest power factor is sought among the dopings of 10¹⁷ to 10²¹ per cm³ that give the coefficient the carriers' own sign, and leave the Fermi level within 0.5 eV of the gap. At 300 and 900 K it is still rising at one of those limits. At 300 K its coefficient is under 100 μV/K in size, so the carriers' own conduction of heat would leave a poor thermoelectric."]}, "run_times": {"this_property": ["r²SCAN+SOC single point with band energies, 7 runs (16 atoms, 24 k-points): from 13 s (bands at 6 k-points) to 47 s (bands at 71 k-points) on 16 vCPUs (AMD EPYC), summing to 4.2 min.", "Gaussian-process model of a hybrid's correction to the bands, 3 runs: 3 to 4 s each on 4 vCPUs (AMD EPYC), summing to 10 s.", "HSE06+SOC single point with band energies, 2 runs (16 atoms, 8 k-points, light settings): 1.7 min (bands at 12 k-points) and 2.3 min (bands at 18 k-points) on 16 vCPUs (AMD EPYC).", "r²SCAN+SOC single point with band energies, 14 runs (16 atoms, 24 k-points): from 45 s to 6.2 min (both of those: bands at 97 k-points) on 16 vCPUs (Intel Xeon), summing to 29 min.", "BoltzTraP2, band interpolation and Boltzmann transport, 3 runs (16 atoms, 14 bands): from 20 s (894 irreducible k-points) to 33 s (1,719 irreducible k-points) on 4 vCPUs, summing to 85 s.", "BoltzTraP2, band interpolation and search for valleys (16 atoms, 14 bands, 360 irreducible k-points): 3 s on 4 vCPUs (Intel Xeon).", "Together these used 10 vCPU-hours."]}}